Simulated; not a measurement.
{"material": "amorphous SiO₂/largely crystalline HfO₂ with an oxide layer of 50% Lu and 50% Pm", "family": "dipole layers between amorphous silica and largely crystalline hafnia", "design": {"dopant": "Lu", "codopant": "Pm", "share": 50}, "added_cations_1e14_per_cm2": {"Lu": 3.63, "Pm": 3.63}, "method": "Learned potentials made this structure. NEP89 quenched the two films, and PET-MAD relaxed them, and then, with every mass set to 25 u, melted the middle of the stack at 5000 K, held it at 3200 K for 4.5 ps, cooled it to 1400 K in 9 ps and then to 100 K, and relaxed it. r²SCAN in our DFT code at 500 eV (PAW, Γ point, dipole correction) then relaxed it for up to 12 steps, towards 0.12 eV/Å. Atoms tagged 0 stayed where the potentials put them, and those tagged 2 moved as one body. The undoped stacks' and crystalline oxides' values were calculated beforehand in our DFT code, with the same PAW files. A threshold shift is the vacuum step of a blank, which is the same stack with a layer of HfO₂, less this stack's. The learned potential is poor for open 4f shells, so it melted La in place of Pm, and only the DFT relaxation tells the two apart. There Pm is trivalent, with its 4f electrons held in the core, so their levels are left out of the gap.", "check_against_measurements": "This method missed its check: for six elements, differences between mean shifts were 0.32 V off, where 0.25 was allowed and predicting no change gives 0.44. That supports a large change's direction, and not its size. The other quantities are unchecked. No measured shift was compared for Lu. No measured shift was compared for Pm.", "limits": "There is no silicon channel, gate metal or fixed charge, and the layer was put at the interface by hand. The potentials have no explicit long-range electrostatics. PET-MAD's energies favour large dipoles more than r²SCAN's do, so it probably exaggerates differences between layers. The slab's free faces can set its gap. The melt's height is fixed by an assumed volume for each oxide, which the added thickness mostly repeats.", "note": "This is one small glass. Its step scatters from glass to glass by 0.6 to 1.2 V, depending on the layer, so only the mean of many is a prediction. A state's shares are as our DFT code divides it among the atoms, and another division would give other shares.", "caution": "Some of these results are doubtful; see the notes after them.", "zero_of_the_shifts": "The blank only adds HfO₂ to HfO₂, which should shift nothing, yet its vacuum step lies 0.26 ± 0.05 V from that of the stack with no layer, for an unknown cause. So the zero of these shifts is unsure by about that much, and those from the blank were mostly more negative than the measured ones.", "threshold_shift_of_all_cells_V": {"mean": -0.48, "standard_error": 0.073, "cells": 127, "mean_from_the_stack_with_no_layer": -0.215}, "r2SCAN": {"vacuum_step_hafnia_less_silica_eV": -0.859, "slab_gap_eV": 4.485, "highest_filled_state_shares": {"O": 0.92, "Si": 0.02, "Hf": 0.03, "Pm": 0.0, "Lu": 0.03}, "lowest_empty_state_shares": {"O": 0.4, "Si": 0.0, "Hf": 0.6, "Pm": 0.0, "Lu": 0.0}, "threshold_shift_V": -0.563, "largest_force_left_eV_per_angstrom": 0.096, "dopants": {"Lu": {"effective_coordination_number": 5.45, "oxygen_bond_angstrom": 2.206, "share_of_its_oxygens_on_Si": 0.45, "share_of_its_oxygens_on_Hf": 0.64}, "Pm": {"effective_coordination_number": 5.23, "oxygen_bond_angstrom": 2.367, "share_of_its_oxygens_on_Si": 0.48, "share_of_its_oxygens_on_Hf": 0.52}}, "Si_O_Si_bridges": 41, "oxygens_on_one_Si": 14, "O_O_bonds": 0}, "structure_from_the_learned_potentials": {"cell_angstrom": [10.5, 10.5, 29.0], "elements": "O O Si O O O O O O Si Si O Si Si Si O O O Si O O O Si O O O Si Si O O Si O O O Si O Si O O Si O O O O O Si O Si O Si Si O O Si Si Si O O O O O Si O O O O Si Si O O O O Hf Hf O Hf O O Hf O Hf O O Hf Hf O Hf O Hf O O O O O O Hf O O O O O Hf O Hf O O Hf Hf O O Hf O O O O O O O O O Hf O O O O Hf O O Hf Hf Hf O O Hf O Hf Hf O O O O O Hf O Pm O Lu O O O O O Pm O O O O Lu Lu Lu O O Pm Pm", "tags": "10000100011111010100010000011110100100011101110110011100100100010010101011121212111122212122221111112211112121212221212212112212111122222222112211111111111111111111", "positions_angstrom": [[5.38, 4.326, 10.081], [2.27, 1.735, 8.321], [4.449, 5.534, 6.124], [8.019, 7.15, 5.131], [8.524, 3.012, 6.355], [10.155, 4.992, 10.446], [5.318, 6.712, 5.383], [0.569, 9.319, 8.571], [6.514, 10.289, 7.621], [1.963, 1.888, 9.96], [0.248, 6.22, 14.969], [5.63, 8.745, 9.51], [4.055, 8.906, 13.82], [1.566, 0.167, 12.552], [6.81, 8.898, 8.439], [6.894, 1.085, 12.055], [5.598, 1.404, 5.758], [8.331, 8.984, 9.114], [6.651, 0.181, 6.023], [6.735, 7.722, 7.329], [9.37, 0.597, 7.775], [3.29, 2.214, 16.123], [8.494, 4.187, 7.468], [1.124, 5.967, 8.246], [9.398, 8.479, 6.822], [2.342, 7.92, 7.1], [1.857, 1.486, 6.733], [9.764, 3.432, 10.091], [4.606, 1.616, 13.247], [2.203, 5.594, 10.738], [7.647, 2.522, 12.346], [7.057, 4.287, 8.168], [4.21, 4.837, 12.209], [2.818, 5.676, 6.03], [5.484, 4.293, 8.513], [0.452, 2.394, 10.222], [4.62, 2.615, 6.256], [8.17, 0.663, 5.586], [8.886, 5.684, 7.052], [4.16, 9.388, 9.975], [10.376, 7.624, 15.844], [6.694, 6.073, 11.588], [1.88, 10.378, 6.501], [2.942, 3.051, 10.536], [4.306, 8.944, 15.411], [0.864, 5.985, 9.861], [4.791, 5.529, 7.719], [2.795, 4.279, 11.612], [4.657, 0.196, 10.864], [1.972, 9.331, 7.735], [1.638, 6.504, 6.78], [8.551, 2.967, 11.039], [0.438, 9.44, 12.579], [5.722, 4.802, 11.595], [9.27, 1.555, 6.451], [6.573, 7.714, 5.709], [3.381, 8.304, 10.814], [0.367, 1.914, 6.174], [4.869, 4.063, 5.524], [5.408, 9.604, 13.158], [4.868, 2.918, 7.858], [9.285, 6.987, 6.17], [3.149, 9.836, 8.727], [6.47, 3.634, 12.452], [9.59, 3.572, 8.496], [6.321, 9.27, 5.236], [5.367, 0.528, 12.294], [9.541, 9.507, 8.078], [1.964, 0.609, 11.013], [3.066, 2.214, 5.936], [0.386, 7.363, 10.52], [0.346, 6.641, 5.778], [4.968, 4.61, 19.715], [8.383, 4.641, 19.767], [1.196, 5.912, 18.09], [3.147, 0.849, 22.332], [2.798, 9.733, 13.161], [8.397, 9.941, 21.853], [6.594, 7.175, 18.495], [6.645, 7.536, 23.866], [9.82, 8.899, 14.263], [10.16, 0.62, 20.189], [1.77, 2.936, 18.724], [4.865, 9.602, 19.662], [10.146, 6.097, 22.343], [3.143, 4.722, 23.817], [8.4, 3.432, 23.439], [6.629, 5.9, 20.21], [4.898, 8.684, 23.437], [5.152, 8.424, 17.967], [1.398, 7.213, 22.051], [4.895, 1.967, 22.046], [4.897, 7.215, 22.048], [3.144, 9.973, 23.8], [6.513, 6.947, 16.196], [8.379, 9.793, 19.634], [8.253, 8.212, 13.455], [5.442, 4.368, 15.302], [3.143, 5.369, 20.172], [8.255, 5.8, 18.07], [10.145, 7.535, 23.866], [3.147, 6.096, 22.343], [3.194, 0.67, 20.124], [10.428, 1.766, 18.445], [6.803, 3.368, 19.846], [1.123, 1.264, 13.596], [6.646, 6.099, 22.34], [3.201, 1.602, 18.156], [10.15, 2.282, 23.86], [6.693, 0.628, 20.129], [8.397, 8.686, 23.438], [4.992, 0.496, 18.112], [8.402, 4.691, 21.86], [1.401, 1.966, 22.041], [1.392, 9.938, 21.853], [7.521, 3.186, 17.16], [6.649, 9.978, 23.809], [10.336, 2.223, 16.515], [4.902, 9.939, 21.854], [10.151, 4.725, 23.817], [1.509, 9.69, 19.808], [3.147, 2.279, 23.866], [3.632, 7.359, 13.59], [4.639, 2.967, 18.612], [4.892, 4.689, 21.86], [4.896, 3.432, 23.441], [8.799, 10.173, 15.337], [6.647, 4.725, 23.811], [1.273, 4.749, 19.604], [4.931, 2.477, 15.026], [6.539, 1.92, 18.471], [3.104, 8.591, 19.746], [8.395, 7.216, 22.049], [10.149, 0.847, 22.333], [6.647, 2.285, 23.862], [1.397, 8.682, 23.438], [6.647, 0.85, 22.334], [3.149, 7.533, 23.869], [10.146, 9.976, 23.808], [8.398, 1.966, 22.046], [10.277, 8.692, 19.443], [1.48, 0.364, 18.115], [1.399, 3.431, 23.439], [1.397, 4.687, 21.858], [1.226, 3.174, 14.844], [8.098, 8.551, 17.957], [1.979, 7.586, 12.127], [5.157, 5.678, 18.073], [1.808, 3.991, 12.808], [8.425, 0.851, 18.173], [9.908, 3.434, 19.414], [6.664, 8.586, 20.039], [8.671, 7.099, 11.605], [9.53, 5.162, 15.223], [0.194, 6.915, 13.457], [10.06, 5.89, 20.21], [6.269, 1.283, 15.812], [8.457, 1.725, 15.705], [7.476, 5.03, 16.067], [10.008, 7.154, 18.031], [1.705, 5.602, 15.288], [8.429, 2.51, 13.747], [4.084, 6.451, 16.015], [6.541, 9.319, 16.02]]}, "structure_after_r2SCAN": {"cell_angstrom": [10.5, 10.5, 29.0], "elements": "O O Si O O O O O O Si Si O Si Si Si O O O Si O O O Si O O O Si Si O O Si O O O Si O Si O O Si O O O O O Si O Si O Si Si O O Si Si Si O O O O O Si O O O O Si Si O O O O Hf Hf O Hf O O Hf O Hf O O Hf Hf O Hf O Hf O O O O O O Hf O O O O O Hf O Hf O O Hf Hf O O Hf O O O O O O O O O Hf O O O O Hf O O Hf Hf Hf O O Hf O Hf Hf O O O O O Hf O Pm O Lu O O O O O Pm O O O O Lu Lu Lu O O Pm Pm", "tags": "10000100011111010100010000011110100100011101110110011100100100010010101011121212111122212122221111112211112121212221212212112212111122222222112211111111111111111111", "positions_angstrom": [[5.415, 4.323, 10.088], [2.27, 1.735, 8.321], [4.449, 5.534, 6.124], [8.019, 7.15, 5.131], [8.524, 3.012, 6.355], [10.194, 5.044, 10.434], [5.318, 6.712, 5.383], [0.569, 9.319, 8.571], [6.514, 10.289, 7.621], [1.966, 2.003, 9.93], [0.196, 6.481, 14.671], [5.63, 8.699, 9.482], [4.008, 9.07, 13.67], [1.552, 0.381, 12.507], [6.81, 8.898, 8.439], [6.904, 1.181, 11.954], [5.598, 1.404, 5.758], [8.333, 8.975, 9.107], [6.651, 0.181, 6.023], [6.735, 7.722, 7.329], [9.37, 0.597, 7.775], [3.366, 2.753, 15.671], [8.494, 4.187, 7.468], [1.124, 5.967, 8.246], [9.398, 8.479, 6.822], [2.342, 7.92, 7.1], [1.857, 1.486, 6.733], [9.769, 3.497, 10.078], [4.482, 1.807, 12.89], [2.263, 5.759, 10.678], [7.682, 2.594, 12.218], [7.057, 4.287, 8.168], [4.225, 4.839, 12.197], [2.818, 5.676, 6.03], [5.484, 4.293, 8.513], [0.436, 2.443, 10.248], [4.62, 2.615, 6.256], [8.17, 0.663, 5.586], [8.886, 5.684, 7.052], [4.196, 9.413, 9.923], [10.332, 7.914, 15.493], [6.772, 6.05, 11.578], [1.88, 10.378, 6.501], [2.929, 3.238, 10.358], [4.15, 9.135, 15.264], [0.882, 6.051, 9.845], [4.791, 5.529, 7.719], [2.802, 4.406, 11.495], [4.738, 0.256, 10.692], [1.972, 9.331, 7.735], [1.638, 6.504, 6.78], [8.426, 3.101, 10.855], [0.364, 9.729, 12.425], [5.752, 4.837, 11.588], [9.27, 1.555, 6.451], [6.573, 7.714, 5.709], [3.41, 8.371, 10.787], [0.367, 1.914, 6.174], [4.869, 4.063, 5.524], [5.365, 9.828, 13.107], [4.868, 2.918, 7.858], [9.285, 6.987, 6.17], [3.149, 9.836, 8.727], [6.443, 3.651, 12.526], [9.59, 3.572, 8.496], [6.321, 9.27, 5.236], [5.352, 0.679, 12.129], [9.541, 9.507, 8.078], [2.06, 0.772, 10.993], [3.066, 2.214, 5.936], [0.357, 7.442, 10.417], [0.346, 6.641, 5.778], [5.036, 5.107, 19.317], [8.448, 5.138, 19.361], [1.292, 6.443, 17.68], [3.215, 1.381, 21.904], [2.712, 9.826, 13.048], [8.465, 10.472, 21.426], [6.653, 7.686, 18.103], [6.713, 8.067, 23.439], [9.626, 9.198, 13.987], [10.234, 1.146, 19.777], [1.835, 3.463, 18.223], [4.932, 10.13, 19.281], [10.214, 6.628, 21.916], [3.211, 5.254, 23.389], [8.468, 3.964, 23.012], [6.699, 6.411, 19.801], [4.966, 9.215, 23.01], [5.192, 8.927, 17.652], [1.466, 7.744, 21.623], [4.963, 2.499, 21.619], [4.965, 7.746, 21.621], [3.212, 10.505, 23.372], [6.528, 7.481, 15.85], [8.439, 10.292, 19.22], [8.177, 8.476, 13.031], [5.445, 4.89, 14.937], [3.212, 5.874, 19.745], [8.301, 6.275, 17.67], [10.213, 8.066, 23.438], [3.215, 6.628, 21.916], [3.272, 1.2, 19.684], [10.519, 2.281, 18.073], [6.867, 3.878, 19.465], [1.191, 1.462, 13.584], [6.714, 6.631, 21.913], [3.275, 2.102, 17.693], [10.218, 2.814, 23.432], [6.721, 1.138, 19.731], [8.465, 9.218, 23.01], [5.075, 0.977, 17.633], [8.47, 5.223, 21.433], [1.469, 2.498, 21.614], [1.46, 10.47, 21.425], [7.514, 3.635, 16.761], [6.717, 10.51, 23.382], [10.322, 2.625, 16.153], [4.97, 10.471, 21.426], [10.219, 5.256, 23.39], [1.591, 10.21, 19.392], [3.215, 2.811, 23.439], [3.678, 7.51, 13.409], [4.674, 3.44, 18.273], [4.96, 5.22, 21.433], [4.964, 3.964, 23.014], [8.562, 10.443, 15.026], [6.715, 5.257, 23.384], [1.349, 5.261, 19.17], [4.976, 2.993, 14.46], [6.57, 2.44, 18.108], [3.175, 9.112, 19.403], [8.463, 7.747, 21.621], [10.217, 1.379, 21.906], [6.715, 2.817, 23.435], [1.465, 9.214, 23.01], [6.715, 1.381, 21.907], [3.217, 8.064, 23.442], [10.214, 10.508, 23.381], [8.466, 2.498, 21.619], [10.351, 9.228, 19.048], [1.565, 0.88, 17.698], [1.467, 3.963, 23.012], [1.465, 5.219, 21.43], [1.298, 3.456, 14.66], [8.158, 9.038, 17.584], [1.919, 7.8, 12.046], [5.247, 6.137, 17.669], [1.742, 4.09, 12.597], [8.451, 1.343, 17.789], [9.996, 3.959, 19.016], [6.736, 9.103, 19.663], [8.739, 7.104, 11.489], [9.486, 5.431, 14.911], [0.056, 7.106, 13.141], [10.121, 6.419, 19.767], [6.224, 1.768, 15.277], [8.444, 2.027, 15.431], [7.457, 5.518, 15.726], [10.043, 7.633, 17.703], [1.667, 5.88, 14.94], [8.679, 2.643, 13.445], [4.128, 6.729, 15.67], [6.295, 9.824, 15.756]]}, "notes_on_the_results": {"known_limit": "Where our DFT code holds a lanthanide's 4f shell in the core, it uses pslibrary's PAW files with an added f projector. That projector was set by agreement with VASP, so a repeat in VASP isn't wholly independent. "}, "run_times": ["melt and quench of 2 cells with the learned potential PET-MAD, 64 runs (164 atoms): 2,799 to 5,466 s each on 4 vCPUs (AMD EPYC, Intel Xeon).", "r²SCAN relaxation in our DFT code, 128 runs (164 atoms): 192 to 1,588 s each on 16 vCPUs (AMD EPYC, Intel Xeon).", "HSE06 single point in our DFT code, 4 runs (164 atoms): 889 to 1,066 s each on 16 vCPUs (Intel Xeon)."]}